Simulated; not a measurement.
{"formula": "AlSb2Se2Cl4", "space_group": "P-1", "property": "orbital make-up of the electronic states", "method": {"name": "r²SCAN+rVV10, with Löwdin's projections of the states", "program": "our DFT code", "known_error": "In our tests on 61 crystals, our DFT code and VASP agreed within 0.05 eV on a centre and 1 point on a share nine times in ten, but another choice of orbitals often changes a share by 10 to 60% of itself, and typically moves a centre by 0.1 eV, or by 0.3 for an early metal's d and 0.7 for a metal's p."}, "notes": ["Our DFT code projects the states on free atoms' orbitals, made orthogonal by Löwdin's method, and our own script averages over energy, so counts and shares are approximate.", "A shell's centre is the mean energy of the middle 80% of its filled states, over all its element's atoms, and its marks are the means around their 10% and 90% points. Its count includes its share of the bonds, so a formally empty shell has one too.", "Energies are from the valence-band top, and states are counted down to −17 eV. A shell may have gaps between its marks, so its centre is a mean and needn't be a level. Weight in a distant band can pull a mark far out, and the centre too.", "The shares of the highest filled and the lowest empty state are means over any states that are degenerate with them. Those within 0.3 eV can differ, since a flatter band nearby can outweigh that state.", "The rest of the states lies in shells that aren't named, such as most elements' outer s, or in no orbital, as between the atoms.", "These states are calculated without spin–orbit coupling, which would split Sb 5p and Se 4p.", "The remaining notes are on the crystal's structure and ground state.", "The gap in r²SCAN+rVV10 is typically 20 to 30% too narrow, by our tests."], "values": {"filled_shells": {"Al 3p": {"electrons_per_atom": 1.5, "centre_eV": null, "lower_mark_eV": null, "upper_mark_eV": -3.7}, "Sb 5s": {"electrons_per_atom": 1.9, "centre_eV": -8.48, "lower_mark_eV": -12.2, "upper_mark_eV": -2.3}, "Sb 5p": {"electrons_per_atom": 2.5, "centre_eV": null, "lower_mark_eV": null, "upper_mark_eV": -1.1}, "Se 4p": {"electrons_per_atom": 4.3, "centre_eV": -2.92, "lower_mark_eV": -6.5, "upper_mark_eV": -1.2}, "Cl 3p": {"electrons_per_atom": 5.5, "centre_eV": -3.35, "lower_mark_eV": -5.2, "upper_mark_eV": -2.2}}, "shares_within_0.3_eV_of_the_valence_band_top_percent": {"Sb 5p": 52, "Se 4p": 36, "Sb 5s": 7, "Cl 3p": 4, "the rest": 2}, "shares_within_0.3_eV_of_the_conduction_band_bottom_percent": {"Sb 5p": 65, "Se 4p": 20, "Cl 3p": 4, "Sb 5s": 1, "Al 3p": 1, "the rest": 9}, "shares_of_the_highest_filled_state_percent": {"Sb 5p": 52, "Se 4p": 36, "Sb 5s": 6, "Cl 3p": 4, "the rest": 2}, "shares_of_the_lowest_empty_state_percent": {"Sb 5p": 64, "Se 4p": 20, "Cl 3p": 4, "Sb 5s": 2, "the rest": 10}}, "structure": {"cell": {"a": 9.108, "b": 11.259, "c": 11.51, "alpha": 68.23, "beta": 78.08, "gamma": 73.24}, "sites": [["Al", "2i", 0.1018, 0.1811, 0.4766], ["Al", "2i", 0.1848, 0.6806, 0.9515], ["Sb", "2i", 0.2895, 0.5609, 0.493], ["Sb", "2i", 0.34, 0.9839, 0.932], ["Sb", "2i", 0.4285, 0.1457, 0.6733], ["Sb", "2i", 0.4315, 0.3723, 0.8394], ["Se", "2i", 0.2288, 0.3482, 0.7214], ["Se", "2i", 0.3518, 0.7844, 0.262], ["Se", "2i", 0.3716, 0.1476, 0.0394], ["Se", "2i", 0.4894, 0.6006, 0.6008], ["Cl", "2i", 0.0095, 0.8376, 0.991], ["Cl", "2i", 0.1151, 0.8262, 0.5619], ["Cl", "2i", 0.1059, 0.3852, 0.4251], ["Cl", "2i", 0.1078, 0.0934, 0.6777], ["Cl", "2i", 0.1044, 0.5806, 0.86], ["Cl", "2i", 0.2736, 0.5416, 0.1223], ["Cl", "2i", 0.3007, 0.0961, 0.3739], ["Cl", "2i", 0.3746, 0.7599, 0.8294]], "relaxed_in": "r²SCAN+rVV10", "starting_structure": "a calculated one from the Materials Project"}, "ground_state": {"method": "r²SCAN+rVV10", "program": "our DFT code", "energy_above_hull_meV_per_atom": 0, "magnetic_order": "none"}, "notes_on_the_results": {"notes": ["Part of Al 3p lies far down, among the s bands, which pull its lower mark down to −15.7 eV, and can pull its centre too, which comes out at −9.28 eV, so neither is given as a value.", "Part of Sb 5p lies far down, among the s bands, which pull its lower mark down to −10.1 eV, and can pull its centre too, which comes out at −3.62 eV, so neither is given as a value."]}, "run_times": {"this_property": ["Our DFT code, r²SCAN+rVV10 single point with density of states (36 atoms, 3×3×3 k-mesh, 252-point k-mesh for the density of states): 6.6 min on 16 vCPUs (AMD EPYC)."]}}